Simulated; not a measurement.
{"formula": "C13H13F2IN2", "space_group": "P-1", "property": "Bader charges", "method": {"name": "r²SCAN+rVV10, with Bader's analysis of the density", "program": "our DFT code", "known_error": "In our tests on over 100 crystals, our DFT code's and VASP's mean charges of an element differed by 0.01 e in the median, and by about 0.3 e at most, in perchlorates, where our DFT code's match a calculation with all the electrons."}, "notes": ["Sites are numbered by element in the order of the structure's list, and are given only where an element's atoms differ by 0.05 e or more.", "A Bader charge is not an oxidation state: in a salt it's usually smaller, and in an alloy it also counts how the atoms share the space.", "Our own script averages the atoms' charges, and gives any maximum of the density on a bond between two like atoms of a non-metal or metalloid to those atoms.", "The values leave out spin–orbit coupling.", "The remaining notes are on the crystal's structure and ground state.", "In a crystal of molecules, the gap in r²SCAN+rVV10 was typically 35 to 45% narrower than by G₀W₀ in our tests."], "structure": {"cell": {"a": 7.312, "b": 9.146, "c": 9.838, "alpha": 75.06, "beta": 84.65, "gamma": 80.3}, "sites": [["C", "2i", 0.0041, 0.3747, 0.1948], ["C", "2i", 0.0384, 0.6834, 0.4083], ["C", "2i", 0.032, 0.201, 0.8768], ["C", "2i", 0.0456, 0.1025, 0.2878], ["C", "2i", 0.0743, 0.7562, 0.7306], ["C", "2i", 0.1406, 0.278, 0.6372], ["C", "2i", 0.151, 0.7612, 0.1636], ["C", "2i", 0.1815, 0.7054, 0.3062], ["C", "2i", 0.18, 0.2197, 0.7774], ["C", "2i", 0.188, 0.3581, 0.1466], ["C", "2i", 0.2279, 0.1001, 0.2362], ["C", "2i", 0.3304, 0.8843, 0.6085], ["C", "2i", 0.3729, 0.5999, 0.7054], ["H", "2i", -0.0029, -0.0041, 0.3409], ["H", "2i", 0.0651, 0.6391, 0.5187], ["H", "2i", 0.0599, 0.156, 0.9874], ["H", "2i", 0.0768, 0.5121, 0.826], ["H", "2i", 0.2482, 0.4584, 0.0881], ["H", "2i", 0.2449, 0.9546, 0.5231], ["H", "2i", 0.3207, -0.0083, 0.2508], ["H", "2i", 0.3225, 0.1911, 0.8085], ["H", "2i", 0.3243, 0.5195, 0.6568], ["H", "2i", 0.3416, 0.9533, 0.6826], ["H", "2i", 0.3818, 0.548, 0.8185], ["H", "2i", 0.4683, 0.8517, 0.5642], ["H", "2i", 0.5114, 0.617, 0.661], ["N", "2i", 0.2525, 0.7465, 0.678], ["N", "2i", 0.3022, 0.2242, 0.1662], ["I", "2i", 0.3788, 0.7814, 0.0148], ["F", "2i", 0.2822, 0.2982, 0.5392], ["F", "2i", 0.3562, 0.6724, 0.3498]], "relaxed_in": "r²SCAN+rVV10", "starting_structure": "a measured one from the Crystallography Open Database"}, "values": {"mean_charges_e": {"C": 0.23, "H": 0.06, "N": -1.3, "I": 0.23, "F": -0.69}, "charges_of_unlike_sites_e": {"C1": -0.05, "C2": 0.04, "C3": 0.0, "C4": -0.05, "C5": 0.5, "C6": 0.46, "C7": -0.22, "C8": 0.51, "C9": 0.01, "C10": 0.53, "C11": 0.54, "C12": 0.35, "C13": 0.35, "H1": 0.06, "H2": 0.11, "H3": 0.09, "H4": 0.07, "H5": 0.06, "H6": 0.03, "H7": 0.05, "H8": 0.1, "H9": 0.03, "H10": 0.03, "H11": 0.03, "H12": 0.06, "H13": 0.07}, "mean_basin_volumes_Å3": {"C": 10.1, "H": 6.3, "N": 12.8, "I": 41.5, "F": 16.2}}, "ground_state": {"method": "r²SCAN+rVV10", "program": "our DFT code", "energy_above_hull_meV_per_atom": 290, "magnetic_order": "none"}, "notes_on_the_results": {"notes": ["The remaining notes are on the crystal's structure and ground state.", "Its volume ends 6% smaller than in the measured structure from which it began. The calculation leaves out thermal and zero-point expansion."]}, "run_times": {"this_property": ["Our DFT code, r²SCAN+rVV10 single point with Bader charges (62 atoms, 64 k-points): 48 s on 16 vCPUs (Intel Xeon)."]}}